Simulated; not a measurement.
{"formula": "NaZn(CO3)(OH)", "space_group": "Pc", "property": "infrared spectrum", "method": {"name": "r²SCAN, from the harmonic vibrations at Γ and the Born charges", "program": "dft", "known_error": "In our tests of r²SCAN on 200 measured infrared and Raman lines of 41 crystals, half of the frequencies were within 1.6% and nine in ten within 7%, soft ones worst, but no intensity was compared with a measurement."}, "notes": ["By symmetry, the optical modes are 22A′ + 23A″, seen in both Raman and infrared spectra.", "Only a few kinds of bond are examined in naming a mode's motion, so it may also stretch others.", "The lines are at their harmonic, transverse frequencies. Stability away from Γ wasn't calculated. Intensities are areas, averaged over directions and for a mole of the formula as it's written. A relative one has the largest as 100. Brackets give the direction of the field that is absorbed. Only the main shares of the kinetic energy are given.", "Harmonic stretches of bonds to H lie several per cent above the real ones.", "The remaining notes are on the crystal's structure and ground state.", "The gap in r²SCAN is typically 20 to 30% too narrow, by our tests."], "caution": "Some of these results are doubtful; see the notes after them.", "values": {"infrared_active_lines": 45, "strongest_line_cm-1": 1419, "its_intensity_km_per_mol": 1049, "total_intensity_km_per_mol": 5448, "highest_polar_longitudinal_frequency_cm-1": 3417, "lines": [{"frequency_cm-1": 58, "symmetry": "A″ (∥ b)", "relative_intensity": 0, "raman_active": true, "kinetic_energy": "Zn 63%, O 26%"}, {"frequency_cm-1": 71, "symmetry": "A′ (⊥ b)", "relative_intensity": 1, "raman_active": true, "kinetic_energy": "Zn 41%, O 30%, Na 26%"}, {"frequency_cm-1": 101, "symmetry": "A″ (∥ b)", "relative_intensity": 0, "raman_active": true, "kinetic_energy": "O 45%, Na 41%"}, {"frequency_cm-1": 102, "symmetry": "A′ (⊥ b)", "relative_intensity": 0, "raman_active": true, "kinetic_energy": "O 49%, Zn 24%, Na 24%"}, {"frequency_cm-1": 107, "symmetry": "A″ (∥ b)", "relative_intensity": 0, "raman_active": true, "kinetic_energy": "O 62%, Na 22%"}, {"frequency_cm-1": 120, "symmetry": "A′ (⊥ b)", "relative_intensity": 3, "raman_active": true, "kinetic_energy": "Zn 40%, O 35%, Na 17%"}, {"frequency_cm-1": 122, "symmetry": "A″ (∥ b)", "relative_intensity": 1, "raman_active": true, "kinetic_energy": "Zn 56%, O 29%"}, {"frequency_cm-1": 133, "symmetry": "A′ (⊥ b)", "relative_intensity": 6, "raman_active": true, "kinetic_energy": "Na 52%, O 37%"}, {"frequency_cm-1": 143, "symmetry": "A″ (∥ b)", "relative_intensity": 0, "raman_active": true, "kinetic_energy": "O 54%, Na 33%"}, {"frequency_cm-1": 144, "symmetry": "A′ (⊥ b)", "relative_intensity": 1, "raman_active": true, "kinetic_energy": "O 65%, Zn 17%"}, {"frequency_cm-1": 158, "symmetry": "A″ (∥ b)", "relative_intensity": 0, "raman_active": true, "kinetic_energy": "O 56%, Na 39%"}, {"frequency_cm-1": 170, "symmetry": "A′ (⊥ b)", "relative_intensity": 3, "raman_active": true, "kinetic_energy": "O 67%, Na 27%", "motion": "turns CO₃ groups"}, {"frequency_cm-1": 187, "symmetry": "A″ (∥ b)", "relative_intensity": 2, "raman_active": true, "kinetic_energy": "O 52%, Zn 28%"}, {"frequency_cm-1": 196, "symmetry": "A′ (⊥ b)", "relative_intensity": 2, "raman_active": true, "kinetic_energy": "O 53%, Na 44%"}, {"frequency_cm-1": 198, "symmetry": "A″ (∥ b)", "relative_intensity": 13, "raman_active": true, "kinetic_energy": "Na 46%, O 40%"}, {"frequency_cm-1": 205, "symmetry": "A′ (⊥ b)", "relative_intensity": 5, "raman_active": true, "kinetic_energy": "Na 53%, O 30%"}, {"frequency_cm-1": 215, "symmetry": "A″ (∥ b)", "relative_intensity": 0, "raman_active": true, "kinetic_energy": "O 46%, Na 42%"}, {"frequency_cm-1": 243, "symmetry": "A′ (⊥ b)", "relative_intensity": 12, "raman_active": true, "kinetic_energy": "O 69%, Zn 16%"}, {"frequency_cm-1": 279, "symmetry": "A′ (⊥ b)", "relative_intensity": 10, "raman_active": true, "kinetic_energy": "O 68%, Zn 18%"}, {"frequency_cm-1": 287, "symmetry": "A″ (∥ b)", "relative_intensity": 5, "raman_active": true, "kinetic_energy": "O 73%, Na 20%", "motion": "shifts OH groups"}, {"frequency_cm-1": 319, "symmetry": "A″ (∥ b)", "relative_intensity": 2, "raman_active": true, "kinetic_energy": "O 72%", "motion": "shifts CO₃ groups"}, {"frequency_cm-1": 328, "symmetry": "A″ (∥ b)", "relative_intensity": 0, "raman_active": true, "kinetic_energy": "O 71%, Zn 22%", "motion": "stretches Zn–O"}, {"frequency_cm-1": 343, "symmetry": "A′ (⊥ b)", "relative_intensity": 0, "raman_active": true, "kinetic_energy": "O 85%", "motion": "turns CO₃ groups"}, {"frequency_cm-1": 423, "symmetry": "A′ (⊥ b)", "relative_intensity": 0, "raman_active": true, "kinetic_energy": "O 82%", "motion": "shifts OH groups"}, {"frequency_cm-1": 430, "symmetry": "A″ (∥ b)", "relative_intensity": 0, "raman_active": true, "kinetic_energy": "O 81%", "motion": "shifts OH groups"}, {"frequency_cm-1": 539, "symmetry": "A′ (⊥ b)", "relative_intensity": 14, "raman_active": true, "kinetic_energy": "O 77%, Zn 17%", "motion": "shifts OH groups"}, {"frequency_cm-1": 541, "symmetry": "A″ (∥ b)", "relative_intensity": 0, "raman_active": true, "kinetic_energy": "O 77%, Zn 17%", "motion": "shifts OH groups"}, {"frequency_cm-1": 709, "symmetry": "A′ (⊥ b)", "relative_intensity": 0, "raman_active": true, "kinetic_energy": "O 89%", "motion": "bends CO₃ groups"}, {"frequency_cm-1": 716, "symmetry": "A″ (∥ b)", "relative_intensity": 5, "raman_active": true, "kinetic_energy": "O 89%", "motion": "bends CO₃ groups"}, {"frequency_cm-1": 726, "symmetry": "A′ (⊥ b)", "relative_intensity": 2, "raman_active": true, "kinetic_energy": "O 94%", "motion": "bends CO₃ groups"}, {"frequency_cm-1": 732, "symmetry": "A″ (∥ b)", "relative_intensity": 0, "raman_active": true, "kinetic_energy": "O 94%", "motion": "bends CO₃ groups"}, {"frequency_cm-1": 831, "symmetry": "A′ (⊥ b)", "relative_intensity": 5, "raman_active": true, "kinetic_energy": "C 76%, O 21%", "motion": "bends CO₃ groups"}, {"frequency_cm-1": 831, "symmetry": "A″ (∥ b)", "relative_intensity": 0, "raman_active": true, "kinetic_energy": "C 77%, O 21%", "motion": "bends CO₃ groups"}, {"frequency_cm-1": 887, "symmetry": "A″ (∥ b)", "relative_intensity": 10, "raman_active": true, "kinetic_energy": "H 90%", "motion": "turns OH groups"}, {"frequency_cm-1": 887, "symmetry": "A′ (⊥ b)", "relative_intensity": 1, "raman_active": true, "kinetic_energy": "H 89%", "motion": "turns OH groups"}, {"frequency_cm-1": 1034, "symmetry": "A″ (∥ b)", "relative_intensity": 4, "raman_active": true, "kinetic_energy": "H 89%", "motion": "turns OH groups"}, {"frequency_cm-1": 1034, "symmetry": "A′ (⊥ b)", "relative_intensity": 17, "raman_active": true, "kinetic_energy": "H 91%", "motion": "turns OH groups"}, {"frequency_cm-1": 1082, "symmetry": "A″ (∥ b)", "relative_intensity": 0, "raman_active": true, "kinetic_energy": "O 95%", "motion": "stretches C–O symmetrically"}, {"frequency_cm-1": 1088, "symmetry": "A′ (⊥ b)", "relative_intensity": 0, "raman_active": true, "kinetic_energy": "O 98%", "motion": "stretches C–O symmetrically"}, {"frequency_cm-1": 1419, "symmetry": "A′ (⊥ b)", "relative_intensity": 100, "raman_active": true, "kinetic_energy": "C 74%, O 24%", "motion": "stretches C–O antisymmetrically"}, {"frequency_cm-1": 1471, "symmetry": "A″ (∥ b)", "relative_intensity": 96, "raman_active": true, "kinetic_energy": "C 73%, O 26%", "motion": "stretches C–O antisymmetrically"}, {"frequency_cm-1": 1485, "symmetry": "A′ (⊥ b)", "relative_intensity": 23, "raman_active": true, "kinetic_energy": "C 73%, O 27%", "motion": "stretches C–O antisymmetrically"}, {"frequency_cm-1": 1526, "symmetry": "A″ (∥ b)", "relative_intensity": 5, "raman_active": true, "kinetic_energy": "C 71%, O 28%", "motion": "stretches C–O antisymmetrically"}, {"frequency_cm-1": 3361, "symmetry": "A′ (⊥ b)", "relative_intensity": 84, "raman_active": true, "kinetic_energy": "H 94%", "motion": "stretches O–H"}, {"frequency_cm-1": 3388, "symmetry": "A″ (∥ b)", "relative_intensity": 81, "raman_active": true, "kinetic_energy": "H 94%", "motion": "stretches O–H"}]}, "structure": {"cell": {"a": 3.36, "b": 5.452, "c": 9.245, "beta": 98.29}, "sites": [["Na", "2a", 0, 0.1647, 0], ["Zn", "2a", 0.4215, 0.3421, 0.3855], ["H", "2a", 0.8173, 0.0871, 0.2593], ["C", "2a", 0.4619, 0.2862, 0.6756], ["O", "2a", 0.3901, 0.4725, 0.5891], ["O", "2a", 0.4553, 0.313, 0.8143], ["O", "2a", 0.5397, 0.0774, 0.6235], ["O", "2a", 0.907, 0.1859, 0.3466]], "relaxed_in": "r²SCAN", "starting_structure": "a calculated one from the Open Quantum Materials Database"}, "ground_state": {"method": "r²SCAN", "program": "dft", "energy_above_hull_meV_per_atom": 0, "magnetic_order": "none"}, "notes_on_the_results": {"notes": ["The second strongest line, at 1471 cm⁻¹, is 96% as strong as the strongest, so a small error could make them change places.", "The Born charges, as means over directions and each element's atoms, are 1.18 for Na, 2.05 for Zn, 0.61 for H, 2.02 for C and −1.46 for O. A line's dipole needn't follow from the mean Born charges, since their principal values run from 0.22 to 1.33 for H, from 0.40 to 2.97 for C and from −2.53 to −0.68 for O."]}, "run_times": {"this_property": ["r²SCAN DFPT Γ-point phonons, permittivity and Born charges with their ground state (16 atoms, 60 k-points, further k-points of its own for the field's response): 42 s on 16 vCPUs (AMD EPYC)."]}}